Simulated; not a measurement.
{"formula": "KYPo2", "space_group": "R-3m", "property": "relaxed structure and formation energy", "method": {"name": "r²SCAN+rVV10", "program": "our DFT code", "known_error": "On compounds with a large volume per atom in our tests, it missed measured formation enthalpies by 0.06 eV per atom and volumes by 1.7% on average."}, "notes": ["A learned potential took the relaxation's first steps, and DFT finished it. No distortion of lower symmetry was looked for, except any that an order of spins or orbitals brings, so the crystal may be unstable against one.", "The values with spin–orbit coupling rest on a further run, with no atom moved. All the others leave it out. In our tests on six compounds, our DFT code and VASP differed by 0.01 eV per atom on average in the coupling's effect on the formation energy.", "The hull is built from a list of measured and predicted phases of these elements, in the same method. Most of those were relaxed by a learned potential and then loosely by DFT, which in a few left the potential's cell as it was.", "In our tests the cohesive energies of 22 transition metals missed by 0.4 eV per atom on average, and a compound carries its elements' errors in proportion.", "Without spin–orbit coupling, which lowers free atoms of Tl, Pb, Bi and Po, the cohesive energy is too high.", "The density takes Po's mass number as 209.", "Nearly all the compounds of Po from which the hull is built are copies of like elements' compounds, so a missing competing phase is likelier than usual.", "Polonium has no stable isotope, so this crystal is radioactive.", "Without spin–orbit coupling, the gap in r²SCAN+rVV10 of a compound of Pb, Bi or Po can be far wider than the real one, as it is in PbTe and Bi₂Te₃.", "With spin–orbit coupling a gap in r²SCAN+rVV10 is usually too narrow, so it needn't be nearer the real one than the gap without."], "values": {"formation_energy_eV_per_atom": -1.385, "energy_above_hull_meV_per_atom": 0, "cohesive_energy_eV_per_atom": 3.92, "band_gap_eV": 1.36, "gap_is_direct": false, "least_direct_gap_eV": 2.24, "density_g_per_cm3": 6.07, "volume_Å3_per_atom": 37.34, "magnetic_order": "none", "formation_energy_with_spin_orbit_eV_per_atom": -1.278, "band_gap_with_spin_orbit_eV": 0.56, "least_direct_gap_with_spin_orbit_eV": 1.4, "dimensions_of_bonding": 3, "is_polar": false, "nearest_neighbours_Å": {"Y–Po": 3.18, "K–Po": 3.54}, "neighbours": {"K": "6 Po at 3.54 Å [octahedron, angles 80 to 100°]", "Y": "6 Po at 3.18 Å [octahedron]", "Po": "3 Y at 3.18 Å and 3 K at 3.54 Å"}, "lowest_mixture_of_other_formulas": [{"formula": "Y2Po3", "space_group": "Fddd", "share_of_atoms": 0.625, "formation_energy_eV_per_atom": -1.355, "structure_is_by_analogy": true}, {"formula": "K2Po", "space_group": "Pnma", "share_of_atoms": 0.375, "formation_energy_eV_per_atom": -1.07, "structure_is_by_analogy": true}], "energy_above_that_mixture_meV_per_atom": -136}, "structure": {"cell": {"a": 4.561, "c": 24.873}, "sites": [["K", "3a", 0, 0, 0], ["Y", "3b", 0, 0, 0.5], ["Po", "6c", 0, 0, 0.2381]], "relaxed_in": "r²SCAN+rVV10", "before_relaxation": {"source": "a guess, made by putting other elements into another crystal's structure, with its cell estimated from like compounds, by learned potentials and a fit to DFT's volumes", "space_group": "R-3m", "cell": {"a": 4.572, "c": 25.079}, "sites": [["K", "3a", 0, 0, 0], ["Y", "3b", 0, 0, 0.5], ["Po", "6c", 0, 0, 0.2374]]}}, "notes_on_the_results": {"notes": ["The formation energy is relative to bcc K, hcp Y (ferromagnetic in r²SCAN+rVV10, unlike the real metal; the moments lower that metal by about 40 meV per Y atom) and simple cubic Po.", "Another structure of this formula, one built by analogy with a form of RbYTe₂, in space group P6_3/mmc, lies 8 meV per atom above the crystal.", "The relaxed crystal is itself among the listed phases, one built by analogy with a form of KYTe₂.", "No moments survive from a start with parallel spins.", "The band gap is indirect, from Γ to the zone-boundary point k = (0, 0.5, 1). The least direct gap lies at Γ. Here k is in the reciprocal axes of the conventional cell."]}, "run_times": {"relaxation_and_ground_state": ["The learned potential PET-MAD, first guess at the structure, which DFT may not use (4 atoms): 9 s on 4 vCPUs (AMD EPYC).", "Our DFT code, r²SCAN+rVV10 single point, 2 runs (4 atoms): 13 s (49 k-points) and 38 s (64 k-points, spin-polarised) on 4 vCPUs (Intel Xeon).", "Our DFT code, r²SCAN+rVV10 relaxation, 2 runs (4 atoms): 47 s (256 k-points, 4 steps) and 2.5 min (64 k-points, 12 steps) on 4 vCPUs (Intel Xeon).", "Our DFT code, r²SCAN+rVV10 single point with band energies, 4 runs (4 atoms, 64 k-points): from 14 s (bands at 48 k-points) to 16 s (bands at 4 k-points) on 4 vCPUs (Intel Xeon), summing to 58 s.", "Our DFT code, r²SCAN+rVV10+SOC single point with band energies (4 atoms, 49 k-points, bands at 10 k-points): 48 s on 4 vCPUs (Intel Xeon).", "Our DFT code, r²SCAN+rVV10+SOC single point with band energies (4 atoms, 49 k-points, with a search for the band edges over many further k-points): 45 s on 16 vCPUs (Intel Xeon).", "Together these used 36 vCPU-minutes."]}}